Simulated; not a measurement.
{"formula": "Sc4P3Se", "space_group": "Cmmm", "property": "plasma frequency and Fermi velocity", "method": {"name": "r²SCAN", "program": "The DFT code and BoltzTraP2 26.3.1", "known_error": "In our tests on 28 metals, its plasma frequencies missed the measured ones by 13% in the median and were mostly too high, most of all in the magnets Fe and FeSn, at 1.7 and 2.6 times the measured."}, "notes": ["BoltzTraP2 interpolated the bands from 553 irreducible k-points. The sums over the Fermi surface are at 300 K, without spin–orbit coupling. The plasma frequency is Drude's, unscreened. All electrons are taken to have one mean free path λ, which isn't calculated. Correlations that make electrons heavier are left out."], "values": {"plasma_frequency_eV": 3.99, "rms_fermi_velocity_1e5_m_per_s": 7.15, "resistivity_times_mean_free_path_1e-16_ohm_m2": 22.3, "lowest_plasma_frequency_eV": 3.91, "highest_plasma_frequency_eV": 4.08, "resistivity_times_mean_free_path_along_best_axis_1e-16_ohm_m2": 21.4, "resistivity_times_mean_free_path_along_worst_axis_1e-16_ohm_m2": 22.9}, "structure": {"cell": {"a": 7.578, "b": 10.694, "c": 3.778}, "sites": [["Sc", "4g", 0.2624, 0, 0], ["Sc", "4j", 0, 0.2554, 0.5], ["P", "2c", 0.5, 0, 0.5], ["P", "4e", 0.25, 0.25, 0], ["Se", "2d", 0, 0, 0.5]], "relaxed_in": "r²SCAN", "starting_structure": "a calculated one from the Alexandria database"}, "ground_state": {"method": "r²SCAN", "program": "dft", "energy_above_hull_meV_per_atom": 8, "magnetic_order": "none"}, "notes_on_the_results": {"notes": ["The plasma frequency is 4.08 eV along c, 3.97 along b and 3.91 along a, with a root mean square of 3.99. On their own k-mesh, these sums have 0.23 states per eV and atom at the Fermi level.", "The resistivity times λ is 21.4 × 10⁻¹⁶ Ω m² along c, 22.5 along a and 22.9 along b, with a harmonic mean of 22.3."]}, "run_times": {"this_property": ["r²SCAN single point with band energies (8 atoms, 324 k-points, bands at 88 k-points): 18 s on 4 vCPUs (AMD EPYC).", "r²SCAN single point with band energies, 4 runs (8 atoms, 324 k-points): from 8 s (bands at 230 k-points) to 12 s (bands at 320 k-points) on 16 vCPUs, summing to 40 s.", "BoltzTraP2, band interpolation and Boltzmann transport, 3 runs (8 atoms, 5 bands): from 5 s (88 irreducible k-points) to 6 s (553 irreducible k-points) on 4 vCPUs (AMD EPYC), summing to 16 s.", "Together these used 13 vCPU-minutes."]}}